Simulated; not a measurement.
{"material": "amorphous WO₃", "defect": "H in place of O", "method": "These results are calculated by density functional theory, in the hybrid HSE06 unless a key names another functional. The film is modelled by 6 periodic cells, with no surface, which were chosen from 7 for a low energy and a wide gap. First the learned potential PET-MAD-S 1.6 quenched them from the melt at about 70 K/ps, with springs to keep hot anions from pairing. r²SCAN then aged each by keeping whichever of over 100 local disturbances lowered it, and r²SCAN+rVV10 relaxed it to zero stress. Plain r²SCAN then relaxed its atoms once more. Each site is a random O atom of a cell. The film only relaxes about the defect, and isn't melted or annealed with it, so an impurity that was there during growth may be bonded otherwise. Our plane-wave PAW DFT code relaxed each charge at fixed volume and spin, first in r²SCAN (500 eV) from distorted starts and from the neighbouring charges' structures, and then in HSE06 (450 eV) from the best of those, at Γ. Spin–orbit coupling and zero-point motion are left out. Charged cells have Kumagai and Oba's correction, and vertical levels that of Gake et al., both in our own code, with the film's dielectric constants from perturbation theory in r²SCAN, at Γ in one to three of its cells.", "known_error": "In our tests, mostly on vacancies, H and main-group guests in oxides and nitrides, a site's thermodynamic level in HSE06 moved by 0.05 eV in VASP at the same structures (root mean square), by 0.2 in a cell four times as large, and by 0.2 with 60% more starts, which moved a mean of six sites by 0.1. Most hardly moved, and a few by 1 eV or more. Those starts moved HSE06's vertical levels by 0.4 eV, and formation energies in both HSE06 and r²SCAN by 0.2, apart from two sites in Si₃N₄. Where we compared them, HSE06's gaps of such cells lay from about 1.5 eV under measured ones (SiO₂ and AlN) to about 1 over (Nb₂O₅), so whether a level near an edge is in a real film's gap isn't settled.", "check_against_measurements": "In HSE06, eleven vertical levels in amorphous oxides were 0.9 eV from measured absorption, photoemission and detrapping energies (root mean square), which misses our bar of 0.6, though an absorption also has the attraction that these leave out. The error in a change was 1.2 eV, against 2.1 for predicting none. HSE06's thermodynamic levels in two silicate glasses failed against redox potentials in melts: under 80% of pairs were in order, and changes were worse than predicting none. A melt compensates each charge and these cells don't, and the errors follow the defect's charge, by about 1 eV for each unit.", "definitions": "A level is the Fermi level at which two relaxed charges are equal in energy, whatever barrier lies between them. A vertical level keeps the atoms of its first charge, and has no attraction between electron and hole. Each method's edges are its own highest filled and lowest empty levels of the same cell with nothing added. They can be tail states, and they and the film's own traps can lie on the miscoordinated atoms that a fast quench leaves. U is the level at which a charge gains an electron less that at which it loses one. It is given only at sites where every carrier is on or beside the defect, so its mean needn't be the difference of the mean levels. A carrier counts as spread if under about half of it lies in a sphere of 15 atoms' volume. So small a cell can't hold a shallow, hydrogen-like state. A state with no unpaired electron is spin-restricted. Each method has its own state of each charge, which is the lowest that it found, except that one with a spread carrier has to be 0.7 eV lower to count, and one with a carrier trapped elsewhere 0.5 eV. Charges that weren't tried can be lower, as the film itself can trap further carriers. A bond is any contact within 0.45 Å of the covalent radii's sum that no third atom bridges at over 80°. Formation energies have the Fermi level at the method's own valence edge, and exchange atoms with H₂ molecules and O₂ molecules. They leave out what the glass itself gained, where undoing the defect shows a gain. An atom's spin or share is that in its Voronoi cell.", "charges_tried": ["+1", "0", "−1"], "site": "1 of 6", "place_angstrom": [1.82, 7.13, 9.02], "bonds_of_the_O_that_was_there_in_r2scan": "W at 1.84, W at 1.94 Å", "the_host_cells_atoms_by_number_of_bonds_in_r2scan": {"O": {"1": 15, "2": 64, "3": 2}, "W": {"4": 1, "5": 11, "6": 15}}, "structure_before_relaxing_made_from_the_r2scan_host": {"lattice_angstrom": [[7.698, -0.561, 0.898], [-0.561, 14.321, 0.004], [0.907, 0.011, 14.801]], "positions_angstrom": {"O1": [1.35, 9.5, 7.92], "O2": [3.73, 1.76, 2.95], "O3": [6.06, 6.35, 1.94], "O4": [3.58, 9.76, 12.14], "O5": [6.29, 10.19, 11.89], "O6": [10.1, 3.61, 9.81], "O7": [5.3, 1.0, 10.21], "O8": [7.81, 2.11, 10.06], "O9": [10.26, 9.09, 4.66], "O10": [-0.92, -0.09, 4.93], "O11": [8.85, 5.37, 15.01], "O12": [6.98, 7.35, 10.54], "O13": [1.47, 10.93, 5.85], "O14": [10.16, 1.88, 11.82], "O15": [6.04, 0.47, 13.98], "O16": [12.64, 7.96, 5.04], "O17": [3.41, 7.59, 2.33], "O18": [2.94, 11.73, 7.85], "O19": [9.33, 4.67, 7.25], "O20": [7.71, 2.51, 12.82], "O21": [6.68, 5.74, 7.9], "O22": [13.32, 10.51, 4.89], "O23": [8.38, 12.3, 5.19], "O24": [4.68, 11.65, 13.75], "O25": [2.79, 12.42, 12.19], "O26": [9.25, 10.91, 2.98], "O27": [7.54, -0.59, 10.08], "O28": [14.45, 11.84, 2.8], "O29": [15.32, 9.04, 5.65], "O30": [7.5, 1.92, 3.49], "O31": [13.77, 7.51, 7.34], "O32": [2.96, 8.09, 13.92], "O33": [8.05, 4.69, 2.91], "O34": [3.86, 0.63, 12.33], "O35": [0.86, 11.74, 9.44], "O36": [11.8, 11.4, 2.44], "O37": [4.53, 11.26, 10.05], "O38": [1.59, 0.71, 1.72], "O39": [5.66, 7.35, 14.58], "O40": [6.41, 5.96, 4.95], "O41": [5.16, 14.16, 3.34], "O42": [6.26, 4.53, 14.89], "O43": [10.97, 11.66, 4.98], "O44": [2.15, 10.61, 14.28], "O45": [1.21, 7.3, 3.85], "O46": [2.71, 8.28, 6.01], "O47": [2.48, 6.06, 0.59], "O48": [1.61, 8.01, 11.43], "O49": [3.02, 2.79, 6.29], "O50": [3.92, 9.3, 8.51], "O51": [3.57, -0.01, 6.26], "O52": [0.04, 13.15, 12.0], "O53": [5.75, 1.41, 7.74], "O54": [0.39, 8.53, 13.76], "O55": [9.5, 4.7, 12.18], "O56": [-0.97, 11.02, 7.58], "O57": [8.79, 0.45, 14.3], "O58": [4.68, 4.62, 6.33], "O59": [1.46, 1.26, 4.37], "O60": [5.32, 12.97, 8.17], "O61": [3.41, 4.15, 13.48], "O62": [2.15, 3.82, 3.98], "O63": [4.08, 6.82, 7.68], "O64": [5.48, 3.75, 3.25], "O65": [5.77, 1.68, 1.38], "O66": [7.61, 4.64, 10.55], "O67": [0.95, 3.47, 14.45], "O68": [15.32, 14.36, 8.68], "O69": [3.18, 13.22, 14.75], "O70": [7.22, 6.05, 12.89], "O71": [12.82, 10.08, 7.37], "O72": [0.56, 13.01, 6.88], "O73": [9.86, 2.79, 2.2], "O74": [5.25, 1.82, 5.08], "O75": [3.35, 1.48, 8.54], "O76": [2.06, 13.84, 10.21], "O77": [3.59, 6.15, 4.65], "O78": [10.97, 9.08, 1.63], "O79": [5.22, 13.01, 11.88], "O80": [1.01, 10.56, 11.9], "W81": [2.88, 4.51, 5.45], "W82": [3.47, 1.08, 10.26], "W83": [5.54, 6.21, 6.75], "W84": [8.1, 6.28, 11.2], "W85": [1.76, 9.12, 12.82], "W86": [7.0, 0.78, 9.23], "W87": [1.99, 2.05, 2.68], "W88": [13.01, 11.81, 3.7], "W89": [4.63, 11.38, 8.18], "W90": [3.36, 11.4, 15.31], "W91": [4.3, 1.49, 6.63], "W92": [13.62, 8.93, 6.13], "W93": [6.47, 5.24, 3.3], "W94": [7.61, 1.66, 14.37], "W95": [0.75, 11.34, 7.63], "W96": [2.8, 7.82, 4.11], "W97": [1.26, 12.29, 11.23], "W98": [5.77, 1.7, 3.2], "W99": [4.83, 11.04, 11.89], "W100": [2.71, 8.23, 7.85], "W101": [3.22, 7.78, 0.5], "W102": [7.18, 5.96, 14.72], "W103": [0.7, -0.03, 5.43], "W104": [4.22, 13.72, 13.23], "W105": [9.05, 3.36, 11.13], "W106": [2.44, 4.53, 14.81], "W107": [9.48, 10.79, 4.98], "H108": [1.82, 7.13, 9.02]}}, "gap_in_hse06_ev": 3.86, "gap_in_r2scan_ev": 2.8, "levels": [{"charges": "+1/0", "above_valence_edge_in_hse06_ev": 3.57, "below_conduction_edge_in_hse06_ev": 0.29, "above_valence_edge_in_r2scan_ev": 2.56, "notes_on_hse06": ["Here the spin changes on the atoms beside the H, and hardly on the H itself."]}, {"charges": "0/−1", "above_valence_edge_in_hse06_ev": 3.39, "below_conduction_edge_in_hse06_ev": 0.47, "above_valence_edge_in_r2scan_ev": 2.87, "notes_on_hse06": ["Here a carrier lies mainly on the film's atoms beyond the defect's first neighbours at charge −1, in a trap that the film has anyway or that the defect made."]}, {"charges": "+1/−1", "above_valence_edge_in_hse06_ev": 3.48, "below_conduction_edge_in_hse06_ev": 0.38, "above_valence_edge_in_r2scan_ev": 2.71, "notes_on_hse06": ["Here a carrier lies mainly on the film's atoms beyond the defect's first neighbours at charge −1, in a trap that the film has anyway or that the defect made."]}], "vertical_levels": [{"from_charge": "0", "to_charge": "+1", "above_valence_edge_in_hse06_ev": 2.59, "below_conduction_edge_in_hse06_ev": 1.27}], "states_in_hse06": [{"charge": "+1", "unpaired_electrons": 0, "lowest_of_the_charges_tried_at_fermi_levels": "below 3.48 eV", "formation_energy_in_hse06_ev": 0.78, "formation_energy_in_r2scan_ev": 1.71, "correction_included_in_hse06_ev": 0.0, "bonds_of_the_added_H": "W at 1.83, W at 2.08 Å", "unpaired_electrons_tried_in_either_method": [0], "starts": {"HSE06": 1, "r²SCAN": 6}, "largest_force_ev_per_angstrom": 0.038, "relaxed_positions_of_atoms_that_moved_over_0.15_angstrom": {"O2": [3.74, 1.99, 2.99], "O6": [10.27, 3.72, 9.88], "O7": [5.37, 1.22, 10.24], "O8": [7.96, 2.23, 10.04], "O12": [7.14, 7.4, 10.46], "O17": [3.08, 7.54, 2.34], "O18": [2.94, 11.57, 7.88], "O19": [9.22, 4.56, 7.31], "O27": [7.46, -0.45, 10.02], "O31": [13.6, 7.44, 7.3], "O39": [5.67, 7.45, 14.74], "O45": [1.07, 7.38, 4.15], "O56": [-0.89, 10.85, 7.59], "O61": [3.29, 4.06, 13.47], "O63": [3.93, 6.7, 7.74], "O66": [7.75, 4.73, 10.48], "O70": [7.11, 6.15, 12.88], "O77": [3.45, 6.15, 4.73], "W86": [7.04, 0.97, 9.21]}}, {"charge": "0", "unpaired_electrons": 1, "carriers": "on or beside the defect", "formation_energy_in_hse06_ev": 4.35, "formation_energy_in_r2scan_ev": 4.27, "bonds_of_the_added_H": "W at 1.82, W at 2.01 Å", "atoms_with_most_spin": [{"atom": "W100", "spin": 0.51, "from_the_added_atom_angstrom": 1.8, "bonds": "O at 1.71, H at 1.82, O at 1.86, O at 1.90, O at 1.97 Å"}, {"atom": "W95", "spin": 0.1, "from_the_added_atom_angstrom": 4.5, "bonds": "O at 1.74, O at 1.87, O at 1.89, O at 1.91, O at 1.96, O at 2.26 Å"}], "other_minima": [{"uncorrected_energy_over_this_in_hse06_ev": -0.32, "unpaired_electrons": 1, "carriers": "some trapped elsewhere in the film"}, {"uncorrected_energy_over_this_in_hse06_ev": -0.17, "unpaired_electrons": 1, "carriers": "some trapped elsewhere in the film"}, {"uncorrected_energy_over_this_in_hse06_ev": -0.06, "unpaired_electrons": 1, "carriers": "some trapped elsewhere in the film"}, {"uncorrected_energy_over_this_in_hse06_ev": 0.36, "unpaired_electrons": 1}], "unpaired_electrons_tried_in_either_method": [1], "starts": {"HSE06": 5, "r²SCAN": 9}, "largest_force_ev_per_angstrom": 0.031, "relaxed_positions_of_atoms_that_moved_over_0.15_angstrom": {"O2": [3.75, 2.01, 3.0], "O6": [10.29, 3.74, 9.88], "O7": [5.38, 1.23, 10.22], "O8": [7.97, 2.26, 10.02], "O12": [7.16, 7.43, 10.47], "O17": [3.13, 7.57, 2.34], "O25": [2.91, 12.42, 12.1], "O27": [7.48, -0.42, 10.02], "O39": [5.67, 7.45, 14.74], "O45": [1.09, 7.34, 4.13], "O56": [-0.95, 10.86, 7.58], "O61": [3.3, 4.04, 13.49], "O66": [7.78, 4.76, 10.47], "O80": [1.12, 10.59, 11.8], "W86": [7.07, 0.98, 9.18], "W105": [9.18, 3.45, 11.1]}}, {"charge": "−1", "unpaired_electrons": 2, "carriers": "some trapped elsewhere in the film", "lowest_of_the_charges_tried_at_fermi_levels": "above 3.48 eV", "formation_energy_in_hse06_ev": 7.74, "formation_energy_in_r2scan_ev": 7.13, "correction_included_in_hse06_ev": 0.06, "bonds_of_the_added_H": "W at 1.69 Å", "atoms_with_most_spin": [{"atom": "W87", "spin": 0.46, "from_the_added_atom_angstrom": 7.7, "bonds": "O at 1.67, O at 1.94, O at 1.96, O at 1.97, O at 2.10, O at 2.50 Å"}, {"atom": "W107", "spin": 0.35, "from_the_added_atom_angstrom": 7.3, "bonds": "O at 1.71, O at 1.90, O at 1.92, O at 1.93, O at 2.02, O at 2.17 Å"}, {"atom": "W98", "spin": 0.28, "from_the_added_atom_angstrom": 7.8, "bonds": "O at 1.79, O at 1.89, O at 1.90, O at 1.93, O at 2.06, O at 2.08 Å"}, {"atom": "W90", "spin": 0.18, "from_the_added_atom_angstrom": 8.1, "bonds": "O at 1.75, O at 1.84, O at 1.91, O at 1.95, O at 2.03, O at 2.09 Å"}], "other_minima": [{"uncorrected_energy_over_this_in_hse06_ev": 0.1, "unpaired_electrons": 0}, {"uncorrected_energy_over_this_in_hse06_ev": 0.21, "unpaired_electrons": 0}, {"uncorrected_energy_over_this_in_hse06_ev": 0.34, "unpaired_electrons": 2}], "unpaired_electrons_tried_in_either_method": [0, 2], "starts": {"HSE06": 5, "r²SCAN": 17}, "largest_force_ev_per_angstrom": 0.036, "relaxed_positions_of_atoms_that_moved_over_0.15_angstrom": {"O1": [1.48, 7.53, 8.73], "O2": [3.69, 2.06, 3.07], "O7": [5.27, 1.3, 10.27], "O9": [10.28, 9.05, 4.96], "O12": [6.72, 7.33, 10.49], "O13": [1.18, 10.87, 5.96], "O16": [12.76, 7.93, 4.95], "O17": [3.12, 7.64, 2.33], "O18": [2.67, 10.94, 7.93], "O19": [10.06, 5.0, 7.55], "O21": [7.35, 5.46, 7.46], "O22": [13.3, 10.55, 5.12], "O23": [8.44, 12.34, 5.36], "O26": [9.41, 10.85, 3.06], "O27": [7.13, -0.61, 9.81], "O28": [14.49, 11.83, 3.05], "O29": [15.38, 9.04, 5.5], "O31": [14.12, 7.4, 7.18], "O33": [8.1, 4.75, 2.71], "O40": [6.62, 6.05, 4.67], "O41": [5.0, 14.14, 3.31], "O42": [6.21, 4.58, 14.72], "O45": [1.29, 7.26, 4.32], "O46": [3.13, 7.96, 6.19], "O47": [2.51, 6.04, 0.42], "O48": [1.55, 8.09, 11.32], "O49": [3.23, 2.93, 6.39], "O50": [3.92, 8.81, 8.81], "O51": [3.24, 0.1, 6.21], "O53": [5.67, 1.24, 7.76], "O55": [9.46, 4.85, 12.04], "O56": [-0.96, 10.88, 7.69], "O58": [5.07, 4.6, 6.07], "O60": [4.77, 12.59, 7.82], "O61": [3.28, 4.07, 13.36], "O62": [2.06, 4.0, 4.25], "O63": [4.86, 6.57, 7.81], "O70": [7.18, 6.14, 12.78], "O71": [12.77, 9.63, 7.48], "O72": [0.46, 13.15, 7.08], "O74": [5.22, 1.68, 5.14], "O77": [3.82, 6.08, 4.41], "W81": [3.16, 4.64, 5.45], "W83": [6.08, 6.08, 6.57], "W84": [7.99, 6.38, 11.05], "W86": [6.93, 0.93, 9.16], "W87": [1.78, 2.12, 2.62], "W89": [4.45, 10.98, 8.18], "W93": [6.51, 5.23, 3.11], "W95": [0.68, 11.5, 7.6], "W96": [2.87, 7.79, 4.25], "W98": [5.58, 1.69, 3.09], "W100": [3.17, 7.48, 8.0], "H108": [3.21, 6.16, 9.06]}}]}